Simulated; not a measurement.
{"formula": "La2Pt4AlSn3", "space_group": "P-4m2", "property": "electric field gradients and quadrupole couplings", "method": {"name": "r²SCAN", "program": "dft", "known_error": "These runs use's own PAW data, which differ from the ground state's."}, "notes": ["The gradients are for atoms at rest. Vzz is the tensor's principal value of largest size. A coupling is the size of eQVzz/h, for the isotope's tabulated quadrupole moment Q (Stone, IAEA, INDC(NDS)-0833, 2021). A site's number counts its element's sites in the structure's order.", "Spin–orbit coupling is left out, which can move the gradients at and beside Pt and Sn. In our tests it moved some heavy elements' by next to nothing, and Bi's in Bi₂Se₃ by over half."], "caution": "Some of these results are doubtful; see the notes after them.", "values": {"sites": {"La": {"Vzz_1e21_V_per_m2": 3.63, "asymmetry": 0.58, "isotope": "139La", "quadrupole_coupling_size_MHz": 18.1, "highest_NQR_line_MHz": 3.74}, "Pt1": {"Vzz_1e21_V_per_m2": -1.93, "asymmetry": 0.0, "Vzz_axis": "along c"}, "Pt2": {"Vzz_1e21_V_per_m2": -2.17, "asymmetry": 0.0, "Vzz_axis": "along c"}, "Pt3": {"Vzz_1e21_V_per_m2": -6.24, "asymmetry": 0.07, "Vzz_axis": "at right angles to c"}, "Al": {"Vzz_1e21_V_per_m2": -0.98, "asymmetry": 0.0, "isotope": "27Al", "quadrupole_coupling_size_MHz": 3.49, "highest_NQR_line_MHz": 1.05}, "Sn1": {"Vzz_1e21_V_per_m2": -4.83, "asymmetry": 0.0}, "Sn2": {"Vzz_1e21_V_per_m2": -1.44, "asymmetry": 0.18}}}, "structure": {"cell": {"a": 4.544, "c": 10.649}, "sites": [["La", "2g", 0, 0.5, 0.2512], ["Pt", "1a", 0, 0, 0], ["Pt", "1b", 0.5, 0.5, 0], ["Pt", "2g", 0, 0.5, 0.6231], ["Al", "1c", 0.5, 0.5, 0.5], ["Sn", "1d", 0, 0, 0.5], ["Sn", "2g", 0, 0.5, 0.8688]], "relaxed_in": "r²SCAN", "starting_structure": "a guess, made by putting other elements into a known structure and scaling its cell"}, "ground_state": {"method": "r²SCAN", "program": "dft", "energy_above_hull_meV_per_atom": 43, "magnetic_order": "none"}, "notes_on_the_results": {"notes": ["At Pt1, a coarser mesh of k-points changes the gradient by 11%.", "By Löwdin's projections in the DFT code, Pt1's d orbitals hold 9.10 electrons, and dxy + dx²−y² − (dxz + dyz)/2 − dz² is +0.02, with z along the axis of Vzz; Pt2's d orbitals hold 9.10 electrons, and dxy + dx²−y² − (dxz + dyz)/2 − dz² is +0.02, with z along the axis of Vzz; Pt3's d orbitals hold 9.06 electrons, and dxy + dx²−y² − (dxz + dyz)/2 − dz² is +0.02, with z along the axis of Vzz. These counts move charge from anions to cations, so they compare only between sites with like neighbours, and to about 0.03 electron. A positive imbalance makes Vzz more positive, but uneven p orbitals, which aren't counted, often outweigh it.", "The gradient at Pt1, Pt2 and Pt3 is what is left of large parts that cancel.", "At La, Al, Sn1 and Sn2, a coarser mesh of k-points may change the gradient by up to a quarter, or by 0.04 × 10²¹ V/m² where it is small.", "We haven't compared a gradient at Pt1, Pt2 and Pt3 with measurement, so the known error doesn't cover it."]}, "run_times": {"this_property": ["r²SCAN single point with electric field gradients (10 atoms, 1,800 k-points): 3.0 min on 4 vCPUs (Intel Xeon).", "r²SCAN single point with electric field gradients on a coarser k-mesh as a check (10 atoms, 800 k-points): 2.5 min on 4 vCPUs (Intel Xeon).", "r²SCAN single point (10 atoms, 384 k-points): 41 s on 4 vCPUs (AMD EPYC).", "Together these used 25 vCPU-minutes."]}}